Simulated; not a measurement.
{"formula": "La2Ir3Sb4", "space_group": "Pnma", "property": "electric field gradients and quadrupole couplings", "method": {"name": "r²SCAN", "program": "dft", "known_error": "These runs use's own PAW data, which differ from the ground state's."}, "notes": ["The gradients are for atoms at rest. Vzz is the tensor's principal value of largest size. A coupling is the size of eQVzz/h, for the isotope's tabulated quadrupole moment Q (Stone, IAEA, INDC(NDS)-0833, 2021). A site's number counts its element's sites in the structure's order.", "Spin–orbit coupling is left out, which can move the gradients at and beside Ir and Sb. In our tests it moved some heavy elements' by next to nothing, and Bi's in Bi₂Se₃ by over half."], "caution": "Some of these results are doubtful; see the notes after them.", "structure": {"cell": {"a": 16.373, "b": 4.622, "c": 11.043}, "sites": [["La", "4c", 0.005, 0.25, 0.2483], ["La", "4c", 0.2497, 0.25, 0.0868], ["Ir", "4c", 0.0565, 0.25, 0.9657], ["Ir", "4c", 0.0916, 0.25, 0.5562], ["Ir", "4c", 0.3193, 0.25, 0.7773], ["Sb", "4c", 0.1517, 0.25, 0.7746], ["Sb", "4c", 0.2066, 0.25, 0.3846], ["Sb", "4c", 0.3963, 0.25, 0.5624], ["Sb", "4c", 0.4319, 0.25, 0.9493]], "relaxed_in": "r²SCAN", "starting_structure": "a calculated one from the Materials Project"}, "values": {"sites": {"La1": {"Vzz_1e21_V_per_m2": -6.51, "asymmetry": 0.84, "isotope": "139La", "quadrupole_coupling_size_MHz": 32.4, "highest_NQR_line_MHz": 6.43}, "La2": {"Vzz_1e21_V_per_m2": 4.76, "asymmetry": 0.59, "isotope": "139La", "quadrupole_coupling_size_MHz": 23.7, "highest_NQR_line_MHz": 4.9}, "Ir1": {"Vzz_1e21_V_per_m2": -1.75, "asymmetry": 0.8, "Vzz_axis": "at 46° to its shortest bond (to Sb)", "isotope": "191Ir", "quadrupole_coupling_size_MHz": 34.6, "highest_NQR_line_MHz": 19.0}, "Ir2": {"Vzz_1e21_V_per_m2": -6.47, "asymmetry": 0.12, "Vzz_axis": "at 18° to its shortest bond (to Sb)", "isotope": "191Ir", "quadrupole_coupling_size_MHz": 128, "highest_NQR_line_MHz": 64.0}, "Ir3": {"Vzz_1e21_V_per_m2": 8.78, "asymmetry": 0.19, "Vzz_axis": "at 89° to its shortest bond (to Sb)", "isotope": "191Ir", "quadrupole_coupling_size_MHz": 173, "highest_NQR_line_MHz": 87.1}, "Sb1": {"Vzz_1e21_V_per_m2": -8.11, "asymmetry": 0.22, "isotope": "121Sb", "quadrupole_coupling_size_MHz": 106, "highest_NQR_line_MHz": 31.6}, "Sb2": {"Vzz_1e21_V_per_m2": 15.3, "asymmetry": 0.97, "isotope": "121Sb", "quadrupole_coupling_size_MHz": 201, "highest_NQR_line_MHz": 53.4}, "Sb3": {"Vzz_1e21_V_per_m2": 12.5, "asymmetry": 0.04, "isotope": "121Sb", "quadrupole_coupling_size_MHz": 164, "highest_NQR_line_MHz": 49.2}, "Sb4": {"Vzz_1e21_V_per_m2": -9.65, "asymmetry": 0.36, "isotope": "121Sb", "quadrupole_coupling_size_MHz": 127, "highest_NQR_line_MHz": 37.1}}}, "ground_state": {"method": "r²SCAN", "program": "dft", "energy_above_hull_meV_per_atom": 0, "magnetic_order": "none"}, "notes_on_the_results": {"notes": ["At Ir1, a coarser mesh of k-points changes the gradient by 7%.", "By Löwdin's projections in the DFT code, Ir1's d orbitals hold 8.20 electrons, and dxy + dx²−y² − (dxz + dyz)/2 − dz² is −0.11, with z along the axis of Vzz; Ir2's d orbitals hold 8.22 electrons, and dxy + dx²−y² − (dxz + dyz)/2 − dz² is −0.08, with z along the axis of Vzz; Ir3's d orbitals hold 8.22 electrons, and dxy + dx²−y² − (dxz + dyz)/2 − dz² is +0.09, with z along the axis of Vzz. These counts move charge from anions to cations, so they compare only between sites with like neighbours, and to about 0.03 electron. A positive imbalance makes Vzz more positive, but uneven p orbitals, which aren't counted, often outweigh it.", "The gradient at Ir1, Ir2 and Ir3 is less sure than the known error says.", "At La1, La2, Sb1, Sb2, Sb3 and Sb4, a coarser mesh of k-points may change the gradient by up to a quarter, or by 0.04 × 10²¹ V/m² where it is small.", "Where the asymmetry is near 1, Vzz's sign and axis say little."]}, "run_times": {"this_property": ["r²SCAN single point with electric field gradients (36 atoms, 144 k-points): 2.5 min on 16 vCPUs (Intel Xeon).", "r²SCAN single point with electric field gradients on a coarser k-mesh as a check (36 atoms, 60 k-points): 57 s on 4 vCPUs (AMD EPYC).", "r²SCAN single point (36 atoms, 165 k-points): 1.9 min on 16 vCPUs (AMD EPYC).", "Together these used 75 vCPU-minutes."]}}